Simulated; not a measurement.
{"formula": "EuZn2P2", "space_group": "P-3m1", "property": "sound speeds, the Debye temperature, and rough estimates of the thermal conductivity", "method": {"name": "Christoffel's equation for sound, starting from the crystal as relaxed in vdW-DF-cx", "program": "VASP 6.6.1", "run_in": "vdW-DF-cx", "by_quantity": ["Debye temperature, longitudinal speed of sound, transverse speed of sound: vdW-DF-cx, from the elastic constants"], "in_general": "The elastic constants, from strained cells in the ground state's own method, give the speeds and the Debye temperature. Cahill's model gives the conductivity of a glass, and Slack's formula a rough one for the crystal, with no scattering calculated and the anharmonicity guessed from Poisson's ratio. In our test on 51 measured crystals, with r²SCAN's elastic constants, Slack's was typically off by a factor of 2.6, either way. The ground state's own program gives the stresses. Our own scripts fit the elastic constants to them, and apply the published formulas."}, "structure": {"cell": {"a": 4.039, "c": 6.753}, "sites": [["Eu", "1a", 0, 0, 0], ["Zn", "2d", "1/3", "2/3", 0.3641], ["P", "2d", "1/3", "2/3", 0.7352]], "relaxed_in": "vdW-DF-cx", "starting_structure": "a calculated one from the Materials Project"}, "values": {"longitudinal_sound_speed_of_a_polycrystal_in_km/s": 4.69, "shear_sound_speed_of_a_polycrystal_in_km/s": 2.69, "Debye_mean_of_the_sound_speeds_in_km/s": 2.97, "highest_sound_speed_in_any_direction_in_km/s": 5.02, "lowest_sound_speed_in_any_direction_in_km/s": 2.35, "acoustic_impedance_of_a_polycrystal_in_MRayl": 28.1, "Debye_temperature_from_the_elastic_constants_in_K": 330, "least_lattice_thermal_conductivity_at_300_K_by_Cahill's_model_in_W/(m_K)": 0.73, "lattice_thermal_conductivity_at_300_K_by_Slack's_formula_in_W/(m_K)": null}, "notes_on_the_results": {"notes": ["Sound, from the elastic constants by VASP's vdW-DF-cx: in a polycrystal 4.69 km/s lengthwise and 2.69 in shear, from a bulk modulus of 74.0 GPa, a shear modulus of 43.3 GPa and a density of 6.00 g/cm³. Its acoustic impedance is 28.1 MRayl.", "The three waves' speeds in km/s are 4.92, 3.09 and 2.35 along a; 4.49, 2.52 and 2.52 along c. Over all directions they range from 2.35 to 5.02.", "Debye temperature: 330 K, from a mean speed of 2.97 km/s, which is over the single crystal's directions and weights the slowest waves most.", "Cahill's model gives 0.73 W/(m K) at 300 K for the conductivity that its lattice would have as a glass, which is roughly the least that it could have.", "In vdW-DF-cx it is a metal, whose electrons carry and scatter heat, so Slack's estimate is left out."]}, "run_times": {"this_calculation": ["The learned potential PET-OMat, finite-difference Hessian to precondition DFT's relaxation, 5 runs (5 atoms): 12 to 13 s each on 4 vCPUs (AMD EPYC), summing to 63 s.", "VASP, vdW-DF-cx relaxation in a fixed cell for the elastic constants, 5 runs (5 atoms, 2,890 k-points, spin-polarised): from 7.3 min (2 steps) to 87 min (3 steps) on 16 vCPUs (AMD EPYC), summing to 3.9 h.", "Together these used 63 vCPU-hours."]}}